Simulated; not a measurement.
{"what": "The least recoil energy that knocks TiH off a surface, as in sputtering and in the ion step of plasma atomic layer etching", "surface": "bare TiN(100), then modified (added H: 4 in the cell, or 5.6 per nm²)", "kick": "It's given to the group TiH, led by its Ti, along the outward normal.", "series": "Other records change the material, its ending, the modifier, its coverage, the kicked atoms or the angle.", "method": "Born–Oppenheimer molecular dynamics in plane-wave PAW DFT, with r²SCAN in VASP, a cutoff of 400 eV and no dipole correction. It has a shifted 2×2 mesh, Gaussian smearing of 0.2 eV, whose free energy it follows, and the PAW files H, N and Ti_pv.", "search": "The kicked atoms are given one common velocity, and the rest start still, at 0 K. Velocity Verlet moves them on VASP's forces, with no thermostat and a time step that keeps each move under about 0.1 Å. As bonds stretch, the electrons are solved again from spin-polarised starts, and a lower state is taken. A trial near the threshold then goes back to about where that state became the lower. The energy that it still gains is added to the outward motion of the kicked atoms and their ligands. A trial ends once the leading atom has turned back, or has come clear, with whatever it carries, by 2.5 Å more than the covalent radii's sum and at least 4 Å, or by 0.8 Å less once it's over the whole slab and pulled by under 0.2 eV/Å. One that does neither in 1.6 ps or 700 steps, or that nears the slab's next image, counts as not leaving. One that is clear counts as leaving if it has energy to spare. That is its kinetic energy along the normal, less the binding that remains and the numerical drift of the total energy, of which a hot molecule, or one with atoms that weren't kicked, is charged only its rise's share. The binding comes from the slab and the fragment calculated apart, each neutral and as it stands. Kicks are tried until one that takes it off and one that doesn't lie within 6%. That assumes that a stronger kick never does less, which can fail where the atom runs into others or can take them with it. Where that seemed likely, a weaker kick was tried too.", "limits": "This is one site and one direction, and counts only the first flight. What leaves is taken to be neutral, and the electrons stay in their lowest state that was found. Their total spin is free to change, which a real flight may be too quick for, and would then cost more. There are no vibrations, which would spread the threshold, and no spin–orbit coupling, which would lower it for a heavy open-shell atom. It isn't the ion energy at which sputtering begins, since an ion passes on only part of its energy, and that has to be turned outwards.", "check_against_measurements": "Three thresholds in r²SCAN were checked against electron-beam damage. A threshold's largest part is the energy to free an atom, which was checked by 24 elements' cohesive energies, without zero-point or spin–orbit terms. In r²SCAN those are a mean of 0.36 eV (6%) off, and the differences between elements 0.51 eV (25%), of which 94% have the right sign. The three thresholds meet the marks that were set beforehand, and those differences miss theirs, of 20%. Neither check has a surface of this sort, so it's unchecked.", "slab": "Ti₃₂H₄N₃₂, over 71 Å². The slab was cut from the bulk crystal, with 4 atomic layers. The lowest 2 are held at the bulk's places. The modified layer is the lowest, in r²SCAN+rVV10 in our DFT code, of those that learned potentials proposed after 6,855 trial structures. A plasma leaves a layer that is less ordered, and often thicker. Its lattice is r²SCAN+rVV10's, from our DFT code. Its free atoms were relaxed in r²SCAN in VASP, to a largest force of 0.04 eV/Å.", "threshold_in_r²SCAN": {"eV": 8.41, "between_eV": [8.386, 8.847], "found": "where the spare energy vanishes, by interpolation", "the_Ti_leaves_just_above_it_as": "TiH", "ratio_to_the_frozen_removal_energy": 1.08}, "the_kicked_atoms": {"about": "In r²SCAN, before the kick. Bonds are judged by distance, up to 1.25 times the covalent radii's sum, but none is counted between a compound's cations, and only one for an H on a non-metal. Bader's charges scatter by about 0.1 e between like atoms.", "kicked_mass_Da": 48.9, "depth_of_the_Ti_under_the_highest_atom_Å": 2.19, "bonds_to_the_rest_Å": {"Ti–N": [2.01, 2.12, 2.12, 2.18], "Ti–H": [2.1]}, "bonds_within_the_group_Å": {"Ti–H": [1.78]}, "in_the_way": "Going straight, a kicked Ti would pass 2.35 Å from H 65. They're 3.05 Å apart at rest, and their covalent radii sum to 1.91.", "Bader_charges_e": {"the_kicked_Ti": 1.76, "the_whole_group": 1.22, "mean_of_the_atoms_that_hold_it": {"H": -0.68, "N": -1.73}}}, "frozen_removal_energy": {"about": "The energy to take the kicked atoms far away with every atom frozen, theirs and the slab's, as single points on the r²SCAN structure. The slab and the free atoms are each neutral, and each the lowest that a few starting spins led to. The other methods start from r²SCAN's electronic states, and only rVV10 has long-range dispersion. Nothing relaxes, so it's more than a desorption energy.", "eV": {"r²SCAN": 7.8, "r²SCAN+rVV10": 8.13, "PBEsol": 9.05, "RPBE": 7.16}, "the_methods": "agree that it costs energy", "spread_eV": 1.9, "spread_%_of_r²SCAN's": 24.3, "moments_in_r²SCAN_μB": {"free TiH": 3, "the slab that is left": 0.02}}, "trials_in_r²SCAN": [{"kick_eV": 8.386, "outcome": "TiH comes clear, but would fall back", "after_fs": 223, "steps_calculated": 151, "highest_rise_of_the_group's_centre_Å": 4.45, "kinetic_energy_along_the_normal_eV": 0.09, "binding_that_remains_eV": 0.18, "spare_eV": -0.03, "gained_by_changes_of_spin_state_eV": 0.04, "drift_of_the_total_energy_%_of_the_kick": -0.6}, {"kick_eV": 8.847, "outcome": "TiH leaves", "after_fs": 145, "steps_calculated": 100, "highest_rise_of_the_group's_centre_Å": 4.25, "kinetic_energy_along_the_normal_eV": 0.67, "binding_that_remains_eV": 0.22, "spare_eV": 0.49, "gained_by_changes_of_spin_state_eV": 0.02, "drift_of_the_total_energy_%_of_the_kick": -0.4}, {"kick_eV": 11.22, "outcome": "TiH leaves", "after_fs": 103, "steps_calculated": 74, "highest_rise_of_the_group's_centre_Å": 4.6, "kinetic_energy_along_the_normal_eV": 3.0, "binding_that_remains_eV": 0.16, "spare_eV": 2.9, "gained_by_changes_of_spin_state_eV": 0.02, "drift_of_the_total_energy_%_of_the_kick": -0.5}], "the_slowest_flight_that_left": {"about": "In r²SCAN, after the kick of 8.847 eV. The rise, the kinetic energy and the pull are along the normal, for the centre of mass of the kicked atoms with any ligands that hung on them, less any that have broken away. Their moment is that within the PAW spheres, which hold only part of it.", "columns": ["fs", "rise_Å", "kinetic_energy_eV", "the_cell's_potential_energy_eV", "pull_back_eV_per_Å", "moment_μB"], "rows": [[8.8, 0.51, 8.0, 0.81, 2.73, 0.0], [18.97, 1.05, 6.27, 2.36, 3.48, 0.94], [29.24, 1.52, 4.59, 3.84, 3.51, 1.39], [42.74, 2.04, 2.9, 5.44, 2.88, 1.66], [59.24, 2.53, 1.84, 6.25, 1.45, 1.94], [78.74, 3.01, 1.3, 6.87, 0.89, 2.01], [102.74, 3.51, 0.93, 7.12, 0.58, 2.05], [131.24, 4.02, 0.72, 7.3, 0.25, 2.07]], "hardest_pull_eV_per_Å": 3.6, "at_a_rise_of_Å": 1.33, "as_TiH_comes_clear": {"angle_from_the_normal_deg": 25, "kinetic_energy_of_its_sideways_motion_eV": 0.14, "kinetic_energy_of_its_rotation_and_vibration_eV": 0.01, "kinetic_energy_of_the_slab_eV": 0.55, "largest_move_of_an_atom_of_the_slab_Å": 0.38}}, "tests_of_the_method": {"The frozen removal energy in r²SCAN on a shifted 4×4 mesh": {"eV": 7.85, "difference_eV": 0.05, "difference_%": 0.7}}, "structure": {"about": "In Å, with atoms counted from 0.", "cell": [[8.449, 0.0, 0.0], [0.0, 8.449, 0.0], [0.0, 0.0, 22.6]], "symbols": ["Ti", "Ti", "Ti", "Ti", "Ti", "Ti", "Ti", "Ti", "N", "N", "N", "N", "N", "N", "N", "N", "Ti", "Ti", "Ti", "Ti", "Ti", "Ti", "Ti", "Ti", "N", "N", "N", "N", "N", "N", "N", "N", "Ti", "Ti", "Ti", "Ti", "Ti", "Ti", "Ti", "Ti", "N", "N", "N", "N", "N", "N", "N", "N", "Ti", "Ti", "Ti", "Ti", "Ti", "Ti", "Ti", "Ti", "N", "N", "N", "N", "N", "N", "N", "N", "H", "H", "H", "H"], "positions": [[2.112, 4.224, 2.0], [4.224, 6.336, 2.0], [2.112, 0.0, 2.0], [4.224, 2.112, 2.0], [6.336, 4.224, 2.0], [0.0, 6.336, 2.0], [6.336, 0.0, 2.0], [0.0, 2.112, 2.0], [4.224, 4.224, 2.0], [6.336, 6.336, 2.0], [4.224, 0.0, 2.0], [6.336, 2.112, 2.0], [0.0, 4.224, 2.0], [2.112, 6.336, 2.0], [0.0, 0.0, 2.0], [2.112, 2.112, 2.0], [4.224, 4.224, 4.112], [6.336, 6.336, 4.112], [4.224, 0.0, 4.112], [6.336, 2.112, 4.112], [0.0, 4.224, 4.112], [2.112, 6.336, 4.112], [0.0, 0.0, 4.112], [2.112, 2.112, 4.112], [6.336, 4.224, 4.112], [0.0, 6.336, 4.112], [6.336, 0.0, 4.112], [0.0, 2.112, 4.112], [2.112, 4.224, 4.112], [4.224, 6.336, 4.112], [2.112, 0.0, 4.112], [4.224, 2.112, 4.112], [6.32, 4.172, 6.289], [0.005, 6.337, 6.252], [6.308, 0.033, 6.268], [-0.006, 2.104, 6.277], [2.117, 4.181, 6.266], [4.227, 6.345, 6.281], [2.158, 0.05, 6.279], [4.222, 2.107, 6.234], [-0.006, 4.227, 6.255], [2.109, 6.343, 6.254], [0.004, -0.01, 6.247], [2.109, 2.115, 6.267], [4.219, 4.229, 6.244], [6.346, 6.335, 6.246], [4.232, -0.001, 6.284], [6.339, 2.104, 6.281], [-0.018, 4.239, 8.287], [2.103, 6.35, 8.27], [0.026, -0.037, 8.262], [1.972, 2.136, 8.445], [4.21, 4.363, 8.266], [6.368, 6.299, 8.258], [4.272, -0.079, 8.399], [6.381, 2.075, 8.401], [2.113, 4.246, 8.392], [4.231, 6.373, 8.451], [2.14, 0.025, 8.43], [5.034, 1.288, 9.925], [6.29, 4.184, 8.464], [0.012, 6.322, 8.417], [6.417, -0.084, 8.32], [-0.038, 2.106, 8.44], [4.037, 2.333, 8.129], [4.299, 1.83, 10.386], [2.443, 2.246, 10.16], [5.558, 0.778, 10.639]], "held_atoms": [0, 1, 2, 3, 4, 5, 6, 7, 8, 9, 10, 11, 12, 13, 14, 15, 16, 17, 18, 19, 20, 21, 22, 23, 24, 25, 26, 27, 28, 29, 30, 31], "kicked_atoms": [51, 66], "direction_of_the_kick": [0, 0, 1], "moves_of_over_0.2_Å_by_the_end_of_the_trial_at_8.847_eV": {"Ti 51": [-0.75, 0.11, 4.25], "N 58": [0.04, -0.19, -0.05], "N 59": [-0.23, -0.05, 0.07], "H 64": [0.34, -0.12, -0.08], "H 65": [-0.23, 0.03, -0.04], "H 66": [-0.69, 0.08, 4.2], "H 67": [-0.34, 0.01, 0.18]}}, "run_times": ["r²SCAN relaxation in VASP (68 atoms): 1,403 s on 32 vCPUs (AMD EPYC).", "single point in VASP (r²SCAN), 7 runs (66 to 68 atoms): 222 to 897 s each on 32 vCPUs (AMD EPYC, Intel Xeon).", "single points of a free atom or molecule in VASP, in several spin states (r²SCAN), 4 runs (2 atoms): 197 to 354 s each on 16 vCPUs (AMD EPYC).", "a leg of a r²SCAN trajectory in VASP, 11 runs (68 atoms): 1,305 to 5,597 s each on 32 vCPUs (AMD EPYC, Intel Xeon).", "single points in VASP (r²SCAN, r²SCAN+rVV10, PBEsol, RPBE), 2 runs (66 to 68 atoms): 276 to 354 s each on 32 vCPUs (AMD EPYC).", "single points of a free atom or molecule in VASP, in several spin states (r²SCAN, r²SCAN+rVV10, PBEsol, RPBE) (2 atoms): 275 s on 16 vCPUs (AMD EPYC).", "r²SCAN single point in VASP, with Bader's charges by critic2 (68 atoms): 225 s on 32 vCPUs (Intel Xeon)."]}